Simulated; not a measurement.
{"formula": "Ca2ScHfBi4", "space_group": "P2/m", "property": "electric field gradients and quadrupole couplings", "method": {"name": "r²SCAN+rVV10", "program": "dft", "known_error": "In our tests on 74 crystals, 83 quadrupole couplings of various elements lay typically 10% from the measured ones, and within 25% four times in five, though small ones can be far off."}, "notes": ["The gradients are for atoms at rest. Vzz is the tensor's principal value of largest size. A coupling is the size of eQVzz/h, for the isotope's tabulated quadrupole moment Q (Stone, IAEA, INDC(NDS)-0833, 2021, and for Bi arXiv:2503.19488). A site's number counts its element's sites in the structure's order. The gradients are calculated with harder PAW data than usual, which can change the gradients at elements other than Bi by about a tenth.", "Spin–orbit coupling is left out, which can move the gradients at and beside Hf and Bi. In our tests it moved some heavy elements' by next to nothing, and Bi's in Bi₂Se₃ by over half."], "caution": "Some of these results are doubtful; see the notes after them.", "structure": {"cell": {"a": 7.441, "b": 4.295, "c": 7.818, "beta": 108.43}, "sites": [["Ca", "1a", 0, 0, 0], ["Ca", "1e", 0.5, 0.5, 0], ["Sc", "1f", 0, 0.5, 0.5], ["Hf", "1g", 0.5, 0, 0.5], ["Bi", "2m", 0.2444, 0, 0.7263], ["Bi", "2n", 0.2601, 0.5, 0.2742]], "relaxed_in": "r²SCAN+rVV10", "starting_structure": "a calculated one from the Alexandria database"}, "values": {"sites": {"Ca1": {"Vzz_1e21_V_per_m2": -0.19, "asymmetry": 0.84, "isotope": "43Ca", "quadrupole_coupling_size_MHz": 0.191, "highest_NQR_line_MHz": 0.038}, "Ca2": {"Vzz_1e21_V_per_m2": 0.2, "asymmetry": 0.6, "isotope": "43Ca", "quadrupole_coupling_size_MHz": 0.194, "highest_NQR_line_MHz": 0.04}, "Sc": {"Vzz_1e21_V_per_m2": -0.69, "asymmetry": 0.55, "isotope": "45Sc", "quadrupole_coupling_size_MHz": 3.67, "highest_NQR_line_MHz": 0.761}, "Hf": {"Vzz_1e21_V_per_m2": -3.78, "asymmetry": 0.85, "isotope": "177Hf", "quadrupole_coupling_size_MHz": 308, "highest_NQR_line_MHz": 60.9}, "Bi1": {"Vzz_1e21_V_per_m2": -7.4, "asymmetry": 0.13, "Vzz_axis": "at 61° to its shortest bond (to Hf)", "isotope": "209Bi", "quadrupole_coupling_size_MHz": 75.5, "highest_NQR_line_MHz": 12.6}, "Bi2": {"Vzz_1e21_V_per_m2": -8.12, "asymmetry": 0.43, "Vzz_axis": "at 61° to its shortest bond (to Hf)", "isotope": "209Bi", "quadrupole_coupling_size_MHz": 82.9, "highest_NQR_line_MHz": 13.6}}}, "ground_state": {"method": "r²SCAN+rVV10", "program": "dft", "energy_above_hull_meV_per_atom": 10, "magnetic_order": "none"}, "notes_on_the_results": {"notes": ["By Löwdin's projections, Bi1's p orbital along the axis of Vzz holds 1.35 electrons, and the two across it 1.32 each on average; Bi2's p orbital along the axis of Vzz holds 1.34 electrons, and the two across it 1.30 each on average. These counts move charge from anions to cations, so they compare only between sites with like neighbours, and to about 0.03 electron. In our tests an imbalance of under 0.2 electron followed the gradient poorly.", "At Ca1, Ca2, Sc and Hf, a coarser mesh of k-points may change the gradient by up to a quarter, or by 0.04 × 10²¹ V/m² where it is small.", "Where the asymmetry is near 1, Vzz's sign and axis say little."]}, "run_times": {"this_property": ["r²SCAN+rVV10 single point with electric field gradients, 2 runs (8 atoms, 800 eV cutoff): 89 s (784 k-points) and 92 s (1,728 k-points) on 16 vCPUs (AMD EPYC).", "r²SCAN+rVV10 single point (8 atoms, 384 k-points): 25 s on 16 vCPUs (AMD EPYC).", "Together these used 55 vCPU-minutes."]}}